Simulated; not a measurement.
{"formula": "Nb5Si2P", "space_group": "I4/mcm", "property": "optical response and colour of a metal", "method": {"name": "r²SCAN", "program": "dft", "known_error": "In our tests on 21 metals, its reflectance near 633 nm missed the measured one by 4 percentage points in the median, but by 19 to 28 in copper, TiN and AuAl₂, and in an earlier test by 38 in VN."}, "notes": ["The spectrum is that of independent particles, without local fields or spin–orbit coupling. The free electrons' damping isn't calculated, but taken as 0.1 eV. The transitions between bands are smeared by 0.1 eV, and their lifetimes, which would smooth peaks and dips, are left out.", "A reflectance is a flat surface's at normal incidence, and the colour is that of its mirror reflection in daylight. They and ε are means over polarisations. The film is free-standing and has that mean ε, and the sunlight is AM1.5G. The sphere is far smaller than the wavelength, and a value for a range is a mean over photon energy.", "The lowest plasmon is taken as the first energy at which ε₁ rises through zero with an ε₂ under 2, or under 5 if that zero is sharp. The strongest peak of energy loss can lie far higher. Over 8 eV ε₁ often grazes zero, so the plasmon can be many eV wide, and another zero could have counted. Its energy hasn't been tested against measurement."], "values": {"unscreened_plasma_energy_of_free_electrons_eV": 4.65, "least_unscreened_plasma_energy_over_polarisations_eV": 4.53, "polarisation_of_plasmon_and_onset": "none, as they are those of the mean ε", "lowest_plasmon_eV": 20.58, "interband_onset_eV": null, "reflectance_percent": {"450 nm": 48, "550 nm": 51, "633 nm": 53, "650 nm": 54}, "permittivity_at_633_nm": {"ε1": -0.64, "ε2": 19}, "interband_ε2": {"0.5 eV": 89, "0.75 eV": 60, "1 eV": 37, "1.25 eV": 28, "1.5 eV": 20, "2 eV": 18, "3 eV": 16, "5 eV": 12}, "plasmonic_quality_−ε1/ε2_at_633_nm": 0.03, "colour_CIELAB": {"L*": 77, "a*": 1, "b*": 3, "C*": 3}, "sunlight_absorbed_by_an_opaque_piece_percent": 39, "daylight_through_a_10_nm_film_percent": 25, "width_of_hyperbolic_range_eV": 0.0, "absorption_of_a_small_sphere_in_water_um2_per_um3": {"400 to 700 nm": 14, "700 to 1350 nm": 5.5}, "mean_interband_ε2_from_800_to_2500_nm": 43}, "structure": {"cell": {"a": 6.537, "c": 11.849}, "sites": [["Nb", "4c", 0, 0, 0], ["Nb", "16l", 0.1664, 0.6664, 0.1498], ["Si", "8h", 0.371, 0.871, 0], ["P", "4a", 0, 0, 0.25]], "relaxed_in": "r²SCAN", "starting_structure": "a calculated one from the Alexandria database"}, "ground_state": {"method": "r²SCAN", "program": "dft", "energy_above_hull_meV_per_atom": 49, "magnetic_order": "none"}, "notes_on_the_results": {"notes": ["The free electrons' plasma energy is 4.65 eV (4.5 across c and 4.9 along c). The mean ε₁ first rises through zero at 2.09 eV, but with an ε₂ of 18 that is too damped to count as a plasmon. The lowest zero that is sharp, or has little loss, is the plasmon at 20.58 eV.", "The mean ε₂ of the transitions between bands is already over 1 at 0.3 eV, the lowest energy that is looked at, so no onset is given. A clear window, in which it stays under 1 just above the plasmon, is looked for only where the plasmon lies under 5 eV.", "The absorption of a small sphere of it in water has no strong, clear peak between 0.5 and 5 eV, but rises to 41 μm² per μm³ by 5 eV. The sphere's plasmon needs ε₁ near −3.5 and a small ε₂.", "From 2.00 eV to 2.38 eV, ε₁ is negative for one polarisation and positive for another, and that is the widest of several such stretches. But to count as hyperbolic it has to be larger in size than ε₂ in both, and no such range is 0.05 eV wide. Within that stretch it comes nearest at 2.18 eV, where ε is 0.92 + 18i across c and −0.92 + 17i along c."]}, "run_times": {"this_property": ["r²SCAN single point with independent-particle optics (16 atoms, 245 k-points, 209 bands, k·p interpolation between the k-points): 2.1 min on 4 vCPUs (AMD EPYC)."]}}